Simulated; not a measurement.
{"material": "amorphous Be₀.₅Hf₀.₅O₁.₂₉N₀.₁₄ on 4H-SiC", "family": "amorphous insulators on GaN and silicon carbide", "design": {"channel": "4H-SiC", "host": "Be", "guest": "Hf", "share": 0.5, "nitrogen": 0.1}, "what": "one periodic stack of amorphous Be₀.₅Hf₀.₅O₁.₂₉N₀.₁₄ and 4H-SiC(0001), with two interfaces", "formula": "Be23Hf23C120H24N8O69Si120", "method": "Quenched from the melt with the learned potential PET-MAD, and partly relaxed in r²SCAN with the channel's inner planes held. The barriers use this stack's line-up, HSE06 edges for the channel, and dielectric-dependent PBE0 edges for the vibrating glass. The channel is two mirrored halves, whose backs are capped with hydrogen and face each other across a gap.", "check_against_measurements": {"summary": "Barriers for holes were compared with 18 photoemission values from three groups, mostly of simple oxides on GaN. A change of insulator within one group's values was 0.63 eV off, against 1.03 eV for predicting no change, but among the metal oxides alone it was hardly better than predicting no change. Barriers for electrons failed the same check (1.6 eV off, no better than no change), and oxynitrides, the interface's own dipole and the other properties are unchecked.", "properties": {"barrier for holes": {"bar": "missed, with an error in a change of 0.63 eV, where 0.5 was allowed and predicting no change gives 1.03", "least_change_taken_as_resolved": "0.65 eV"}}, "failed": {"barrier for electrons": "an error in a change of 1.63 eV, against a bar of 0.50 and 1.60 for predicting no change"}}, "known_limit": "Against 12 measured cases on GaN and SiC, ten of this method's conduction edges were within about 0.8 eV, as often high as low. MgO's was about 3 eV too low, and that of an oxide of Al and Ti 1.5 eV too high. So a change in the barrier for electrons between insulators was no better than predicting none.", "caveats": ["By our own rule, a cell is partly crystallised if its cations' strongest Bragg peak is over half a perfect crystal's. Glassy ones have 0.15 to 0.4 of it, and some lie between.", "The hybrid's gaps of these glasses can miss those of real films by about 2 eV either way. Silica's is 9.9 eV against a measured 8.9 (Afanas'ev and Stesmans, 2000), and MgO's barriers on GaN are 2.3 eV for holes and 0.1 for electrons, against a measured 1.2 and 2.8 (Supardan and colleagues, 2019)."], "against_photoemission": "This very pair wasn't compared. In the check's Al₂Hf₂O₇ on 4H-SiC, the insulator's conduction edge over the channel's valence edge is 0.24 eV below one group's measured value, and the barrier for holes is 1.01 eV above one group's measured value. In the check's HfO₂ on 4H-SiC, the insulator's conduction edge over the channel's valence edge is 0.23 eV above one group's measured value, and the barrier for holes is 0.57 eV above one group's measured value. Nitrogen moves the valence edge, and this design may miss by another amount.", "quench_ps": 13.8, "partly_crystallised": false, "strongest_bragg_peak_of_the_cations": 0.162, "barriers_ev": {"electrons": 0.871, "holes": 1.74}, "r2scan_gap_at_one_k_point_ev": 2.893, "largest_force_left_ev_angstrom": 0.079, "structure_from_learned_potential": {"lattice_angstrom": [[9.228, 5.328, 0.0], [-9.228, 5.328, 0.0], [0.0, 0.0, 44.441]], "sites_fractional": [["Si", 0.0008, 0.5031, 0.6152], ["Si", 0.1709, 0.834, 0.6157], ["Si", 0.0073, 1.0, 0.6177], ["Si", 0.1637, 0.3307, 0.616], ["Si", 0.3346, 0.663, 0.6182], ["Si", 0.3364, 0.168, 0.6171], ["Si", 0.5052, 0.5064, 0.6164], ["Si", 0.6711, 0.8327, 0.6166], ["Si", 0.4993, 0.9986, 0.616], ["Si", 0.6669, 0.3322, 0.6172], ["Si", 0.8319, 0.664, 0.617], ["Si", 0.8401, 0.1735, 0.6186], ["C", 0.1716, 0.6682, 0.6027], ["C", 0.3353, 0.0022, 0.6019], ["C", 0.1701, 0.167, 0.6026], ["C", 0.3338, 0.4979, 0.6029], ["C", 0.5017, 0.8318, 0.6036], ["C", 0.5021, 0.3357, 0.6036], ["C", 0.6697, 0.6685, 0.6014], ["C", 0.8381, 0.0032, 0.6041], ["C", 0.6686, 0.166, 0.6036], ["C", 0.8314, 0.4987, 0.6021], ["C", 0.0016, 0.8308, 0.6029], ["C", 0.0013, 0.3357, 0.6019], ["Si", 0.1679, 0.667, 0.5601], ["Si", 0.3334, 0.0006, 0.5597], ["Si", 0.1672, 0.1665, 0.5601], ["Si", 0.3332, 0.4997, 0.5602], ["Si", 0.5002, 0.8328, 0.5605], ["Si", 0.5003, 0.3338, 0.5604], ["Si", 0.6673, 0.6671, 0.5596], ["Si", 0.8343, 0.0008, 0.5608], ["Si", 0.6674, 0.1666, 0.5605], ["Si", 0.8324, 0.4996, 0.5599], ["Si", 0.9998, 0.8327, 0.5603], ["Si", 0.9998, 0.3333, 0.5598], ["C", 0.1667, 0.5, 0.5459], ["C", 0.3333, 0.8333, 0.5459], ["C", 0.1667, 1.0, 0.5459], ["C", 0.3333, 0.3333, 0.5459], ["C", 0.5, 0.6667, 0.5459], ["C", 0.5, 0.1667, 0.5459], ["C", 0.6667, 0.5, 0.5459], ["C", 0.8333, 0.8333, 0.5459], ["C", 0.6667, 1.0, 0.5459], ["C", 0.8333, 0.3333, 0.5459], ["C", 0.0, 0.6667, 0.5459], ["C", 0.0, 0.1667, 0.5459], ["Si", 0.1667, 0.5, 0.5033], ["Si", 0.3333, 0.8333, 0.5033], ["Si", 0.1667, 1.0, 0.5033], ["Si", 0.3333, 0.3333, 0.5033], ["Si", 0.5, 0.6667, 0.5033], ["Si", 0.5, 0.1667, 0.5033], ["Si", 0.6667, 0.5, 0.5033], ["Si", 0.8333, 0.8333, 0.5033], ["Si", 0.6667, 1.0, 0.5033], ["Si", 0.8333, 0.3333, 0.5033], ["Si", 0.0, 0.6667, 0.5033], ["Si", 0.0, 0.1667, 0.5033], ["C", 0.1667, 0.6667, 0.4891], ["C", 0.3333, 0.0, 0.4891], ["C", 0.1667, 0.1667, 0.4891], ["C", 0.3333, 0.5, 0.4891], ["C", 0.5, 0.8333, 0.4891], ["C", 0.5, 0.3333, 0.4891], ["C", 0.6667, 0.6667, 0.4891], ["C", 0.8333, 0.0, 0.4891], ["C", 0.6667, 0.1667, 0.4891], ["C", 0.8333, 0.5, 0.4891], ["C", 0.0, 0.8333, 0.4891], ["C", 0.0, 0.3333, 0.4891], ["Si", 0.1667, 0.6667, 0.4467], ["Si", 0.3333, 0.0, 0.4467], ["Si", 0.1667, 0.1667, 0.4467], ["Si", 0.3333, 0.5, 0.4467], ["Si", 0.5, 0.8333, 0.4467], ["Si", 0.5, 0.3333, 0.4467], ["Si", 0.6667, 0.6667, 0.4467], ["Si", 0.8333, 0.0, 0.4467], ["Si", 0.6667, 0.1667, 0.4467], ["Si", 0.8333, 0.5, 0.4467], ["Si", 0.0, 0.8333, 0.4467], ["Si", 0.0, 0.3333, 0.4467], ["C", 1.0, 0.5, 0.4326], ["C", 0.1667, 0.8333, 0.4326], ["C", 0.0, 0.0, 0.4326], ["C", 0.1667, 0.3333, 0.4326], ["C", 0.3333, 0.6667, 0.4326], ["C", 0.3333, 0.1667, 0.4326], ["C", 0.5, 0.5, 0.4326], ["C", 0.6667, 0.8333, 0.4326], ["C", 0.5, 1.0, 0.4326], ["C", 0.6667, 0.3333, 0.4326], ["C", 0.8333, 0.6667, 0.4326], ["C", 0.8333, 0.1667, 0.4326], ["Si", 1.0, 0.5, 0.39], ["Si", 0.1667, 0.8333, 0.39], ["Si", 0.0, 0.0, 0.39], ["Si", 0.1667, 0.3333, 0.39], ["Si", 0.3333, 0.6667, 0.39], ["Si", 0.3333, 0.1667, 0.39], ["Si", 0.5, 0.5, 0.39], ["Si", 0.6667, 0.8333, 0.39], ["Si", 0.5, 1.0, 0.39], ["Si", 0.6667, 0.3333, 0.39], ["Si", 0.8333, 0.6667, 0.39], ["Si", 0.8333, 0.1667, 0.39], ["C", 0.1667, 0.6667, 0.3758], ["C", 0.3333, 0.0, 0.3758], ["C", 0.1667, 0.1667, 0.3758], ["C", 0.3333, 0.5, 0.3758], ["C", 0.5, 0.8333, 0.3758], ["C", 0.5, 0.3333, 0.3758], ["C", 0.6667, 0.6667, 0.3758], ["C", 0.8333, 0.0, 0.3758], ["C", 0.6667, 0.1667, 0.3758], ["C", 0.8333, 0.5, 0.3758], ["C", 0.0, 0.8333, 0.3758], ["C", 0.0, 0.3333, 0.3758], ["H", 0.1667, 0.6667, 0.3518], ["H", 0.3333, 0.0, 0.3518], ["H", 0.1667, 0.1667, 0.3518], ["H", 0.3333, 0.5, 0.3518], ["H", 0.5, 0.8333, 0.3518], ["H", 0.5, 0.3333, 0.3518], ["H", 0.6667, 0.6667, 0.3518], ["H", 0.8333, 0.0, 0.3518], ["H", 0.6667, 0.1667, 0.3518], ["H", 0.8333, 0.5, 0.3518], ["H", 0.0, 0.8333, 0.3518], ["H", 0.0, 0.3333, 0.3518], ["Si", 0.9941, 0.5005, 0.0015], ["Si", 0.1614, 0.8361, 0.0011], ["Si", 0.9981, 0.0037, 0.9986], ["Si", 0.1585, 0.3365, 0.9991], ["Si", 0.3321, 0.6732, 0.9993], ["Si", 0.3337, 0.1753, 0.9998], ["Si", 0.4982, 0.5058, 0.9991], ["Si", 0.6653, 0.8366, 0.0006], ["Si", 0.5003, 0.0045, 0.0004], ["Si", 0.6679, 0.347, 0.9976], ["Si", 0.8298, 0.6709, 0.0004], ["Si", 0.8302, 0.1705, 0.999], ["C", 0.1639, 0.6695, 0.0138], ["C", 0.3315, 0.0037, 0.0132], ["C", 0.1643, 0.1716, 0.0134], ["C", 0.3287, 0.5032, 0.0123], ["C", 0.4985, 0.8371, 0.0145], ["C", 0.5002, 0.3389, 0.0136], ["C", 0.6642, 0.6708, 0.0146], ["C", 0.8326, 0.0049, 0.0135], ["C", 0.6655, 0.1744, 0.0124], ["C", 0.8316, 0.5052, 0.0151], ["C", 0.9976, 0.8381, 0.0143], ["C", 0.9954, 0.3346, 0.0146], ["Si", 0.1662, 0.6671, 0.0567], ["Si", 0.3331, 0.0008, 0.0564], ["Si", 0.1661, 0.1677, 0.0562], ["Si", 0.3326, 0.5004, 0.0559], ["Si", 0.4998, 0.8336, 0.0568], ["Si", 0.5007, 0.3345, 0.0562], ["Si", 0.6662, 0.6671, 0.0566], ["Si", 0.8336, 0.001, 0.0563], ["Si", 0.6668, 0.1687, 0.0559], ["Si", 0.8325, 0.5004, 0.0569], ["Si", 0.9994, 0.8342, 0.0567], ["Si", 0.999, 0.3329, 0.0568], ["C", 0.1667, 0.5, 0.0707], ["C", 0.3333, 0.8333, 0.0707], ["C", 0.1667, 1.0, 0.0707], ["C", 0.3333, 0.3333, 0.0707], ["C", 0.5, 0.6667, 0.0707], ["C", 0.5, 0.1667, 0.0707], ["C", 0.6667, 0.5, 0.0707], ["C", 0.8333, 0.8333, 0.0707], ["C", 0.6667, 1.0, 0.0707], ["C", 0.8333, 0.3333, 0.0707], ["C", 0.0, 0.6667, 0.0707], ["C", 0.0, 0.1667, 0.0707], ["Si", 0.1667, 0.5, 0.1133], ["Si", 0.3333, 0.8333, 0.1133], ["Si", 0.1667, 1.0, 0.1133], ["Si", 0.3333, 0.3333, 0.1133], ["Si", 0.5, 0.6667, 0.1133], ["Si", 0.5, 0.1667, 0.1133], ["Si", 0.6667, 0.5, 0.1133], ["Si", 0.8333, 0.8333, 0.1133], ["Si", 0.6667, 1.0, 0.1133], ["Si", 0.8333, 0.3333, 0.1133], ["Si", 0.0, 0.6667, 0.1133], ["Si", 0.0, 0.1667, 0.1133], ["C", 0.1667, 0.6667, 0.1275], ["C", 0.3333, 0.0, 0.1275], ["C", 0.1667, 0.1667, 0.1275], ["C", 0.3333, 0.5, 0.1275], ["C", 0.5, 0.8333, 0.1275], ["C", 0.5, 0.3333, 0.1275], ["C", 0.6667, 0.6667, 0.1275], ["C", 0.8333, 0.0, 0.1275], ["C", 0.6667, 0.1667, 0.1275], ["C", 0.8333, 0.5, 0.1275], ["C", 0.0, 0.8333, 0.1275], ["C", 0.0, 0.3333, 0.1275], ["Si", 0.1667, 0.6667, 0.17], ["Si", 0.3333, 0.0, 0.17], ["Si", 0.1667, 0.1667, 0.17], ["Si", 0.3333, 0.5, 0.17], ["Si", 0.5, 0.8333, 0.17], ["Si", 0.5, 0.3333, 0.17], ["Si", 0.6667, 0.6667, 0.17], ["Si", 0.8333, 0.0, 0.17], ["Si", 0.6667, 0.1667, 0.17], ["Si", 0.8333, 0.5, 0.17], ["Si", 0.0, 0.8333, 0.17], ["Si", 0.0, 0.3333, 0.17], ["C", 1.0, 0.5, 0.184], ["C", 0.1667, 0.8333, 0.184], ["C", 0.0, 0.0, 0.184], ["C", 0.1667, 0.3333, 0.184], ["C", 0.3333, 0.6667, 0.184], ["C", 0.3333, 0.1667, 0.184], ["C", 0.5, 0.5, 0.184], ["C", 0.6667, 0.8333, 0.184], ["C", 0.5, 1.0, 0.184], ["C", 0.6667, 0.3333, 0.184], ["C", 0.8333, 0.6667, 0.184], ["C", 0.8333, 0.1667, 0.184], ["Si", 1.0, 0.5, 0.2266], ["Si", 0.1667, 0.8333, 0.2266], ["Si", 0.0, 0.0, 0.2266], ["Si", 0.1667, 0.3333, 0.2266], ["Si", 0.3333, 0.6667, 0.2266], ["Si", 0.3333, 0.1667, 0.2266], ["Si", 0.5, 0.5, 0.2266], ["Si", 0.6667, 0.8333, 0.2266], ["Si", 0.5, 1.0, 0.2266], ["Si", 0.6667, 0.3333, 0.2266], ["Si", 0.8333, 0.6667, 0.2266], ["Si", 0.8333, 0.1667, 0.2266], ["C", 0.1667, 0.6667, 0.2408], ["C", 0.3333, 0.0, 0.2408], ["C", 0.1667, 0.1667, 0.2408], ["C", 0.3333, 0.5, 0.2408], ["C", 0.5, 0.8333, 0.2408], ["C", 0.5, 0.3333, 0.2408], ["C", 0.6667, 0.6667, 0.2408], ["C", 0.8333, 0.0, 0.2408], ["C", 0.6667, 0.1667, 0.2408], ["C", 0.8333, 0.5, 0.2408], ["C", 0.0, 0.8333, 0.2408], ["C", 0.0, 0.3333, 0.2408], ["H", 0.1667, 0.6667, 0.2649], ["H", 0.3333, 0.0, 0.2649], ["H", 0.1667, 0.1667, 0.2649], ["H", 0.3333, 0.5, 0.2649], ["H", 0.5, 0.8333, 0.2649], ["H", 0.5, 0.3333, 0.2649], ["H", 0.6667, 0.6667, 0.2649], ["H", 0.8333, 0.0, 0.2649], ["H", 0.6667, 0.1667, 0.2649], ["H", 0.8333, 0.5, 0.2649], ["H", 0.0, 0.8333, 0.2649], ["H", 0.0, 0.3333, 0.2649], ["O", 0.0896, 0.3655, 0.8471], ["O", 0.9887, 0.507, 0.6511], ["Hf", 0.9513, 0.2263, 0.8801], ["O", 0.4916, 0.9469, 0.908], ["N", 0.3676, 0.9341, 0.7057], ["Hf", 0.2803, 0.3984, 0.8629], ["Be", 0.2164, 0.896, 0.8411], ["O", 0.6213, 0.9102, 0.8466], ["O", 0.8437, 0.5159, 0.7119], ["O", 0.648, 0.3816, 0.8602], ["Hf", 0.9847, 0.8255, 0.9362], ["N", 0.0132, 0.1631, 0.7044], ["O", 0.7656, 0.2067, 0.8601], ["O", 0.6491, 0.3661, 0.7985], ["Hf", 0.4928, 0.1402, 0.6868], ["Hf", 0.1734, 0.1732, 0.9384], ["Be", 0.0552, 0.9202, 0.7222], ["Be", 0.3259, 0.8711, 0.6714], ["O", 0.4009, 0.5729, 0.886], ["O", 0.3457, 0.1714, 0.6549], ["O", 0.3374, 0.6503, 0.6551], ["O", 0.6655, 0.8485, 0.9638], ["O", 0.2373, 0.7176, 0.9011], ["O", 0.3326, 0.1881, 0.9632], ["O", 0.945, 0.899, 0.7476], ["O", 0.388, 0.8302, 0.7852], ["Be", 0.6446, 0.5228, 0.9482], ["O", 0.7515, 0.9381, 0.7748], ["Hf", 0.6687, 0.9861, 0.9352], ["O", 0.0469, 0.4205, 0.7034], ["Hf", 0.7754, 0.8743, 0.8726], ["O", 0.2189, 0.9372, 0.7637], ["Hf", 0.8482, 0.0069, 0.6767], ["O", 0.6849, 0.2053, 0.7052], ["Be", 0.6791, 0.6706, 0.6682], ["N", 0.023, 0.9972, 0.6563], ["Hf", 0.2919, 0.81, 0.7436], ["O", 0.6876, 0.3892, 0.9609], ["O", 0.3861, 0.4347, 0.8204], ["Hf", 0.9022, 0.0793, 0.7438], ["O", 0.079, 0.682, 0.7472], ["Be", 0.5718, 0.1872, 0.7912], ["O", 0.8274, 0.0496, 0.9049], ["Hf", 0.587, 0.8841, 0.8006], ["Be", 0.2332, 0.0897, 0.8791], ["Be", 0.0351, 0.9959, 0.8368], ["O", 0.2601, 0.5899, 0.7386], ["O", 0.6252, 0.0921, 0.8087], ["O", 0.2914, 0.649, 0.836], ["O", 0.8133, 0.6578, 0.6537], ["Hf", 0.3199, 0.838, 0.9377], ["O", 0.1572, 0.9862, 0.8529], ["O", 0.1895, 0.0266, 0.9115], ["Hf", 0.4886, 0.3223, 0.8287], ["Hf", 0.7801, 0.5834, 0.8807], ["O", 0.6278, 0.5446, 0.9121], ["O", 0.6045, 0.7926, 0.9032], ["O", 0.3323, 0.6939, 0.9624], ["O", 0.1937, 0.0681, 0.7189], ["Be", 0.0577, 0.8697, 0.6683], ["O", 0.3457, 0.2488, 0.8651], ["N", 0.8589, 0.1884, 0.6576], ["O", 0.1505, 0.2629, 0.8972], ["O", 0.5514, 0.1607, 0.7559], ["Be", 0.8548, 0.6601, 0.6999], ["Hf", 0.3488, 0.4927, 0.7764], ["Be", 0.6949, 0.2036, 0.7397], ["Hf", 0.3475, 0.1517, 0.7545], ["O", 0.5094, 0.5137, 0.963], ["O", 0.7149, 0.6797, 0.704], ["N", 0.9311, 0.5077, 0.8619], ["O", 0.2778, 0.2883, 0.7646], ["O", 0.9882, 0.9199, 0.8074], ["O", 0.9728, 0.369, 0.9126], ["Hf", 0.0136, 0.7941, 0.7817], ["Be", 0.9794, 0.5073, 0.8983], ["O", 0.4732, 0.989, 0.6528], ["O", 0.1395, 0.4606, 0.7864], ["O", 0.1802, 0.8415, 0.6532], ["O", 0.9303, 0.5137, 0.7907], ["O", 0.5106, 0.5267, 0.7444], ["Hf", 0.4115, 0.7791, 0.8755], ["Be", 0.0225, 0.2855, 0.6778], ["O", 0.8921, 0.807, 0.8963], ["N", 0.3216, 0.4335, 0.6975], ["O", 0.5034, 0.9972, 0.963], ["O", 0.7192, 0.6876, 0.8522], ["Be", 0.4475, 0.4287, 0.7169], ["O", 0.0042, 0.8033, 0.6988], ["Hf", 0.023, 0.4733, 0.7515], ["O", 0.8549, 0.2483, 0.7515], ["Be", 0.8579, 0.5216, 0.9507], ["O", 0.6847, 0.8229, 0.6539], ["O", 0.4419, 0.2752, 0.7119], ["O", 0.1377, 0.7608, 0.817], ["Be", 0.3059, 0.7922, 0.8179], ["O", 0.7451, 0.9411, 0.7181], ["O", 0.1574, 0.8335, 0.9626], ["Be", 0.6579, 0.0797, 0.8416], ["Hf", 0.8453, 0.3871, 0.682], ["Hf", 0.0691, 0.533, 0.8265], ["O", 0.5181, 0.5392, 0.6532], ["O", 0.5364, 0.6877, 0.7841], ["Be", 0.2181, 0.4888, 0.7099], ["O", 0.1265, 0.325, 0.9616], ["O", 0.1499, 0.3178, 0.6528], ["O", 0.9431, 0.0523, 0.8534], ["O", 0.6606, 0.3191, 0.6546], ["Be", 0.7776, 0.356, 0.8577], ["Be", 0.7782, 0.5006, 0.7871], ["Be", 0.5404, 0.6231, 0.9064], ["O", 0.4027, 0.155, 0.8015], ["Be", 0.3835, 0.5408, 0.6688], ["O", 0.8293, 0.176, 0.961], ["Be", 0.9801, 0.3425, 0.9483], ["Hf", 0.2174, 0.2108, 0.6865], ["N", 0.8292, 0.6633, 0.962], ["Hf", 0.6954, 0.729, 0.7484], ["O", 0.9748, 0.4787, 0.9646], ["O", 0.3648, 0.9053, 0.8461], ["O", 0.7946, 0.6436, 0.7731], ["O", 0.916, 0.5854, 0.917], ["N", 0.0061, 0.0015, 0.9595]]}, "structure_after_r2scan": {"lattice_angstrom": [[9.228, 5.328, 0.0], [-9.228, 5.328, 0.0], [0.0, 0.0, 44.441]], "sites_fractional": [["Si", 0.0005, 0.5005, 0.6155], ["Si", 0.1694, 0.8304, 0.6157], ["Si", 0.0069, 0.9963, 0.6181], ["Si", 0.1636, 0.327, 0.616], ["Si", 0.3344, 0.6586, 0.6185], ["Si", 0.3359, 0.1647, 0.6169], ["Si", 0.5065, 0.5028, 0.6164], ["Si", 0.6696, 0.8282, 0.6171], ["Si", 0.4968, 0.9943, 0.6162], ["Si", 0.6666, 0.33, 0.6172], ["Si", 0.8355, 0.6651, 0.6156], ["Si", 0.8394, 0.1714, 0.6186], ["C", 0.1712, 0.6649, 0.6029], ["C", 0.3341, 0.9988, 0.6019], ["C", 0.1694, 0.1637, 0.6027], ["C", 0.3344, 0.4946, 0.6031], ["C", 0.5013, 0.8288, 0.6039], ["C", 0.5021, 0.3328, 0.6035], ["C", 0.67, 0.6659, 0.6014], ["C", 0.8369, 0.0, 0.6046], ["C", 0.6671, 0.163, 0.6038], ["C", 0.8315, 0.4969, 0.6022], ["C", 0.0029, 0.8302, 0.6021], ["C", 0.0017, 0.3339, 0.602], ["Si", 0.1679, 0.6663, 0.5602], ["Si", 0.333, 0.9999, 0.5598], ["Si", 0.1671, 0.1658, 0.5602], ["Si", 0.3333, 0.499, 0.5603], ["Si", 0.5001, 0.8322, 0.5606], ["Si", 0.5003, 0.3334, 0.5603], ["Si", 0.6672, 0.6666, 0.5596], ["Si", 0.834, 0.0003, 0.5609], ["Si", 0.667, 0.1659, 0.5606], ["Si", 0.8324, 0.4992, 0.5599], ["Si", 0.0005, 0.833, 0.5599], ["Si", 1.0, 0.3332, 0.5599], ["C", 0.1667, 0.5, 0.5459], ["C", 0.3333, 0.8333, 0.5459], ["C", 0.1667, 1.0, 0.5459], ["C", 0.3333, 0.3333, 0.5459], ["C", 0.5, 0.6667, 0.5459], ["C", 0.5, 0.1667, 0.5459], ["C", 0.6667, 0.5, 0.5459], ["C", 0.8333, 0.8333, 0.5459], ["C", 0.6667, 1.0, 0.5459], ["C", 0.8333, 0.3333, 0.5459], ["C", 0.0, 0.6667, 0.5459], ["C", 0.0, 0.1667, 0.5459], ["Si", 0.1667, 0.5, 0.5033], ["Si", 0.3333, 0.8333, 0.5033], ["Si", 0.1667, 1.0, 0.5033], ["Si", 0.3333, 0.3333, 0.5033], ["Si", 0.5, 0.6667, 0.5033], ["Si", 0.5, 0.1667, 0.5033], ["Si", 0.6667, 0.5, 0.5033], ["Si", 0.8333, 0.8333, 0.5033], ["Si", 0.6667, 1.0, 0.5033], ["Si", 0.8333, 0.3333, 0.5033], ["Si", 0.0, 0.6667, 0.5033], ["Si", 0.0, 0.1667, 0.5033], ["C", 0.1667, 0.6667, 0.4891], ["C", 0.3333, 0.0, 0.4891], ["C", 0.1667, 0.1667, 0.4891], ["C", 0.3333, 0.5, 0.4891], ["C", 0.5, 0.8333, 0.4891], ["C", 0.5, 0.3333, 0.4891], ["C", 0.6667, 0.6667, 0.4891], ["C", 0.8333, 0.0, 0.4891], ["C", 0.6667, 0.1667, 0.4891], ["C", 0.8333, 0.5, 0.4891], ["C", 0.0, 0.8333, 0.4891], ["C", 0.0, 0.3333, 0.4891], ["Si", 0.1667, 0.6667, 0.4467], ["Si", 0.3333, 0.0, 0.4467], ["Si", 0.1667, 0.1667, 0.4467], ["Si", 0.3333, 0.5, 0.4467], ["Si", 0.5, 0.8333, 0.4467], ["Si", 0.5, 0.3333, 0.4467], ["Si", 0.6667, 0.6667, 0.4467], ["Si", 0.8333, 0.0, 0.4467], ["Si", 0.6667, 0.1667, 0.4467], ["Si", 0.8333, 0.5, 0.4467], ["Si", 0.0, 0.8333, 0.4467], ["Si", 0.0, 0.3333, 0.4467], ["C", 1.0, 0.5, 0.4326], ["C", 0.1667, 0.8333, 0.4326], ["C", 0.0, 0.0, 0.4326], ["C", 0.1667, 0.3333, 0.4326], ["C", 0.3333, 0.6667, 0.4326], ["C", 0.3333, 0.1667, 0.4326], ["C", 0.5, 0.5, 0.4326], ["C", 0.6667, 0.8333, 0.4326], ["C", 0.5, 1.0, 0.4326], ["C", 0.6667, 0.3333, 0.4326], ["C", 0.8333, 0.6667, 0.4326], ["C", 0.8333, 0.1667, 0.4326], ["Si", 1.0, 0.5, 0.39], ["Si", 0.1667, 0.8333, 0.39], ["Si", 0.0, 0.0, 0.39], ["Si", 0.1667, 0.3333, 0.39], ["Si", 0.3333, 0.6667, 0.39], ["Si", 0.3333, 0.1667, 0.39], ["Si", 0.5, 0.5, 0.39], ["Si", 0.6667, 0.8333, 0.39], ["Si", 0.5, 1.0, 0.39], ["Si", 0.6667, 0.3333, 0.39], ["Si", 0.8333, 0.6667, 0.39], ["Si", 0.8333, 0.1667, 0.39], ["C", 0.1667, 0.6667, 0.3758], ["C", 0.3333, 0.0, 0.3758], ["C", 0.1667, 0.1667, 0.3758], ["C", 0.3333, 0.5, 0.3758], ["C", 0.5, 0.8333, 0.3758], ["C", 0.5, 0.3333, 0.3758], ["C", 0.6667, 0.6667, 0.3758], ["C", 0.8333, 0.0, 0.3758], ["C", 0.6667, 0.1667, 0.3758], ["C", 0.8333, 0.5, 0.3758], ["C", 0.0, 0.8333, 0.3758], ["C", 0.0, 0.3333, 0.3758], ["H", 0.1667, 0.6667, 0.3518], ["H", 0.3333, 0.0, 0.3518], ["H", 0.1667, 0.1667, 0.3518], ["H", 0.3333, 0.5, 0.3518], ["H", 0.5, 0.8333, 0.3518], ["H", 0.5, 0.3333, 0.3518], ["H", 0.6667, 0.6667, 0.3518], ["H", 0.8333, 0.0, 0.3518], ["H", 0.6667, 0.1667, 0.3518], ["H", 0.8333, 0.5, 0.3518], ["H", 0.0, 0.8333, 0.3518], ["H", 0.0, 0.3333, 0.3518], ["Si", 0.9943, 0.4976, 0.0016], ["Si", 0.1618, 0.8332, 0.0011], ["Si", 0.9981, 0.0009, 0.9987], ["Si", 0.1588, 0.3336, 0.9993], ["Si", 0.332, 0.6709, 0.9995], ["Si", 0.3338, 0.1734, 1.0], ["Si", 0.4984, 0.5035, 0.9991], ["Si", 0.665, 0.8344, 0.0008], ["Si", 0.4999, 0.0021, 0.0003], ["Si", 0.6673, 0.3435, 0.998], ["Si", 0.8297, 0.6675, 0.0004], ["Si", 0.8298, 0.1675, 0.9993], ["C", 0.1637, 0.6669, 0.0138], ["C", 0.3316, 0.0019, 0.013], ["C", 0.1644, 0.1692, 0.0136], ["C", 0.329, 0.5012, 0.0123], ["C", 0.4985, 0.8351, 0.0145], ["C", 0.5001, 0.337, 0.0138], ["C", 0.6642, 0.6688, 0.0146], ["C", 0.8326, 0.0026, 0.0136], ["C", 0.665, 0.1718, 0.0125], ["C", 0.8317, 0.5023, 0.0152], ["C", 0.9978, 0.8353, 0.0142], ["C", 0.9956, 0.3322, 0.0147], ["Si", 0.166, 0.6665, 0.0566], ["Si", 0.3331, 0.0004, 0.0564], ["Si", 0.166, 0.1672, 0.0562], ["Si", 0.3326, 0.5, 0.0559], ["Si", 0.4997, 0.8333, 0.0567], ["Si", 0.5006, 0.3341, 0.0562], ["Si", 0.6662, 0.6668, 0.0566], ["Si", 0.8337, 0.0007, 0.0563], ["Si", 0.6666, 0.1681, 0.056], ["Si", 0.8325, 0.5, 0.0569], ["Si", 0.9994, 0.8336, 0.0566], ["Si", 0.999, 0.3324, 0.0568], ["C", 0.1667, 0.5, 0.0707], ["C", 0.3333, 0.8333, 0.0707], ["C", 0.1667, 1.0, 0.0707], ["C", 0.3333, 0.3333, 0.0707], ["C", 0.5, 0.6667, 0.0707], ["C", 0.5, 0.1667, 0.0707], ["C", 0.6667, 0.5, 0.0707], ["C", 0.8333, 0.8333, 0.0707], ["C", 0.6667, 1.0, 0.0707], ["C", 0.8333, 0.3333, 0.0707], ["C", 0.0, 0.6667, 0.0707], ["C", 0.0, 0.1667, 0.0707], ["Si", 0.1667, 0.5, 0.1133], ["Si", 0.3333, 0.8333, 0.1133], ["Si", 0.1667, 1.0, 0.1133], ["Si", 0.3333, 0.3333, 0.1133], ["Si", 0.5, 0.6667, 0.1133], ["Si", 0.5, 0.1667, 0.1133], ["Si", 0.6667, 0.5, 0.1133], ["Si", 0.8333, 0.8333, 0.1133], ["Si", 0.6667, 1.0, 0.1133], ["Si", 0.8333, 0.3333, 0.1133], ["Si", 0.0, 0.6667, 0.1133], ["Si", 0.0, 0.1667, 0.1133], ["C", 0.1667, 0.6667, 0.1275], ["C", 0.3333, 0.0, 0.1275], ["C", 0.1667, 0.1667, 0.1275], ["C", 0.3333, 0.5, 0.1275], ["C", 0.5, 0.8333, 0.1275], ["C", 0.5, 0.3333, 0.1275], ["C", 0.6667, 0.6667, 0.1275], ["C", 0.8333, 0.0, 0.1275], ["C", 0.6667, 0.1667, 0.1275], ["C", 0.8333, 0.5, 0.1275], ["C", 0.0, 0.8333, 0.1275], ["C", 0.0, 0.3333, 0.1275], ["Si", 0.1667, 0.6667, 0.17], ["Si", 0.3333, 0.0, 0.17], ["Si", 0.1667, 0.1667, 0.17], ["Si", 0.3333, 0.5, 0.17], ["Si", 0.5, 0.8333, 0.17], ["Si", 0.5, 0.3333, 0.17], ["Si", 0.6667, 0.6667, 0.17], ["Si", 0.8333, 0.0, 0.17], ["Si", 0.6667, 0.1667, 0.17], ["Si", 0.8333, 0.5, 0.17], ["Si", 0.0, 0.8333, 0.17], ["Si", 0.0, 0.3333, 0.17], ["C", 1.0, 0.5, 0.184], ["C", 0.1667, 0.8333, 0.184], ["C", 0.0, 0.0, 0.184], ["C", 0.1667, 0.3333, 0.184], ["C", 0.3333, 0.6667, 0.184], ["C", 0.3333, 0.1667, 0.184], ["C", 0.5, 0.5, 0.184], ["C", 0.6667, 0.8333, 0.184], ["C", 0.5, 1.0, 0.184], ["C", 0.6667, 0.3333, 0.184], ["C", 0.8333, 0.6667, 0.184], ["C", 0.8333, 0.1667, 0.184], ["Si", 1.0, 0.5, 0.2266], ["Si", 0.1667, 0.8333, 0.2266], ["Si", 0.0, 0.0, 0.2266], ["Si", 0.1667, 0.3333, 0.2266], ["Si", 0.3333, 0.6667, 0.2266], ["Si", 0.3333, 0.1667, 0.2266], ["Si", 0.5, 0.5, 0.2266], ["Si", 0.6667, 0.8333, 0.2266], ["Si", 0.5, 1.0, 0.2266], ["Si", 0.6667, 0.3333, 0.2266], ["Si", 0.8333, 0.6667, 0.2266], ["Si", 0.8333, 0.1667, 0.2266], ["C", 0.1667, 0.6667, 0.2408], ["C", 0.3333, 0.0, 0.2408], ["C", 0.1667, 0.1667, 0.2408], ["C", 0.3333, 0.5, 0.2408], ["C", 0.5, 0.8333, 0.2408], ["C", 0.5, 0.3333, 0.2408], ["C", 0.6667, 0.6667, 0.2408], ["C", 0.8333, 0.0, 0.2408], ["C", 0.6667, 0.1667, 0.2408], ["C", 0.8333, 0.5, 0.2408], ["C", 0.0, 0.8333, 0.2408], ["C", 0.0, 0.3333, 0.2408], ["H", 0.1667, 0.6667, 0.2649], ["H", 0.3333, 0.0, 0.2649], ["H", 0.1667, 0.1667, 0.2649], ["H", 0.3333, 0.5, 0.2649], ["H", 0.5, 0.8333, 0.2649], ["H", 0.5, 0.3333, 0.2649], ["H", 0.6667, 0.6667, 0.2649], ["H", 0.8333, 0.0, 0.2649], ["H", 0.6667, 0.1667, 0.2649], ["H", 0.8333, 0.5, 0.2649], ["H", 0.0, 0.8333, 0.2649], ["H", 0.0, 0.3333, 0.2649], ["O", 0.0882, 0.3515, 0.8463], ["O", 0.9839, 0.5009, 0.6515], ["Hf", 0.9504, 0.2162, 0.8798], ["O", 0.4934, 0.9375, 0.9078], ["N", 0.3628, 0.9268, 0.706], ["Hf", 0.2791, 0.3872, 0.8622], ["Be", 0.217, 0.8821, 0.8409], ["O", 0.6234, 0.8991, 0.8466], ["O", 0.8521, 0.4928, 0.7165], ["O", 0.646, 0.3693, 0.8598], ["Hf", 0.9838, 0.8188, 0.9368], ["N", 0.0081, 0.1531, 0.704], ["O", 0.7629, 0.1934, 0.8599], ["O", 0.6436, 0.3537, 0.7975], ["Hf", 0.4896, 0.1312, 0.6867], ["Hf", 0.1736, 0.1678, 0.9383], ["Be", 0.0545, 0.9079, 0.722], ["Be", 0.3129, 0.8666, 0.6714], ["O", 0.3994, 0.5601, 0.8861], ["O", 0.3442, 0.1656, 0.6546], ["O", 0.3382, 0.6403, 0.6552], ["O", 0.6663, 0.8453, 0.9641], ["O", 0.239, 0.7102, 0.9014], ["O", 0.3325, 0.1868, 0.9634], ["O", 0.9478, 0.8906, 0.7481], ["O", 0.3843, 0.8124, 0.7853], ["Be", 0.6438, 0.5148, 0.9482], ["O", 0.7407, 0.9211, 0.7729], ["Hf", 0.6697, 0.982, 0.9355], ["O", 0.0476, 0.4092, 0.7024], ["Hf", 0.7757, 0.8634, 0.8732], ["O", 0.2179, 0.9259, 0.7642], ["Hf", 0.8442, 0.0014, 0.6758], ["O", 0.681, 0.191, 0.7047], ["Be", 0.6887, 0.6635, 0.6689], ["N", 0.0163, 0.9858, 0.6568], ["Hf", 0.2906, 0.7993, 0.7434], ["O", 0.6864, 0.3833, 0.9612], ["O", 0.3841, 0.4199, 0.8203], ["Hf", 0.9002, 0.0646, 0.743], ["O", 0.0791, 0.6732, 0.7485], ["Be", 0.5688, 0.1728, 0.7908], ["O", 0.827, 0.0404, 0.9051], ["Hf", 0.5835, 0.8695, 0.8006], ["Be", 0.2327, 0.077, 0.8795], ["Be", 0.0354, 0.9817, 0.8378], ["O", 0.257, 0.5811, 0.7373], ["O", 0.6243, 0.0795, 0.8084], ["O", 0.2884, 0.6327, 0.8361], ["O", 0.8373, 0.6779, 0.6527], ["Hf", 0.3207, 0.8352, 0.9374], ["O", 0.1564, 0.9691, 0.854], ["O", 0.1909, 0.0182, 0.9123], ["Hf", 0.4841, 0.3056, 0.8285], ["Hf", 0.7795, 0.5715, 0.8805], ["O", 0.627, 0.5335, 0.912], ["O", 0.6043, 0.7809, 0.9035], ["O", 0.3311, 0.692, 0.9626], ["O", 0.1902, 0.0574, 0.719], ["Be", 0.0138, 0.8251, 0.6666], ["O", 0.3418, 0.2346, 0.865], ["N", 0.8577, 0.1876, 0.6578], ["O", 0.1507, 0.2549, 0.8972], ["O", 0.5493, 0.1458, 0.7556], ["Be", 0.8581, 0.6389, 0.7071], ["Hf", 0.3443, 0.4803, 0.7767], ["Be", 0.693, 0.1897, 0.7392], ["Hf", 0.3461, 0.1389, 0.7542], ["O", 0.5104, 0.51, 0.963], ["O", 0.7166, 0.6545, 0.7049], ["N", 0.9297, 0.4922, 0.8618], ["O", 0.2799, 0.2772, 0.7653], ["O", 0.984, 0.9034, 0.8088], ["O", 0.9713, 0.3568, 0.9129], ["Hf", 0.0124, 0.7835, 0.7818], ["Be", 0.9751, 0.4927, 0.8984], ["O", 0.4658, 0.9806, 0.653], ["O", 0.1356, 0.448, 0.7853], ["O", 0.1683, 0.8294, 0.6532], ["O", 0.9248, 0.4987, 0.7905], ["O", 0.5031, 0.5193, 0.7437], ["Hf", 0.4114, 0.7668, 0.8759], ["Be", 0.0235, 0.2785, 0.6775], ["O", 0.8923, 0.7955, 0.8967], ["N", 0.3196, 0.4211, 0.6968], ["O", 0.5031, 0.9937, 0.9629], ["O", 0.7182, 0.6768, 0.8525], ["Be", 0.444, 0.4176, 0.7165], ["O", 0.9994, 0.783, 0.7003], ["Hf", 0.0168, 0.4625, 0.7495], ["O", 0.8519, 0.2331, 0.7507], ["Be", 0.8561, 0.5135, 0.9507], ["O", 0.6826, 0.814, 0.6544], ["O", 0.4408, 0.2652, 0.7124], ["O", 0.1369, 0.7472, 0.8171], ["Be", 0.3031, 0.7746, 0.818], ["O", 0.7451, 0.9227, 0.7169], ["O", 0.1577, 0.8286, 0.9627], ["Be", 0.6583, 0.0664, 0.841], ["Hf", 0.8434, 0.3722, 0.6815], ["Hf", 0.0657, 0.5181, 0.8257], ["O", 0.5255, 0.5334, 0.6535], ["O", 0.535, 0.6714, 0.7858], ["Be", 0.2184, 0.4805, 0.7088], ["O", 0.1256, 0.318, 0.9619], ["O", 0.1472, 0.3073, 0.6526], ["O", 0.9468, 0.0414, 0.8544], ["O", 0.6627, 0.3189, 0.6548], ["Be", 0.7746, 0.3424, 0.8572], ["Be", 0.7745, 0.4872, 0.7864], ["Be", 0.539, 0.6116, 0.9064], ["O", 0.4011, 0.1382, 0.8016], ["Be", 0.3868, 0.5326, 0.6684], ["O", 0.8286, 0.1712, 0.9613], ["Be", 0.9799, 0.3363, 0.9485], ["Hf", 0.2111, 0.1956, 0.686], ["N", 0.8289, 0.6569, 0.9621], ["Hf", 0.6896, 0.7152, 0.7488], ["O", 0.9738, 0.4726, 0.9648], ["O", 0.3647, 0.8899, 0.8458], ["O", 0.7919, 0.6314, 0.7725], ["O", 0.9115, 0.5708, 0.9168], ["N", 0.0065, 0.9961, 0.9596]]}, "definitions": "The barrier for holes is the channel's valence edge less the insulator's, and that for electrons is the insulator's conduction edge less the channel's. By our own rule, the glass's valence edge passes over one filled level for every 20 anions, which in oxides usually puts it 0.2 to 0.7 eV under the highest, and with nitrogen can put it further. Its conduction edge passes over up to as many empty levels that are spread over fewer than ten atoms.", "run_times": ["r²SCAN and HSE06 on the channel's crystal (8 atoms): 8 s on 16 vCPUs (Intel Xeon).", "melt, quench and vibrations of the glass with PET-MAD, 6 runs (117 atoms): 2,008 to 2,180 s each on 4 vCPUs (AMD EPYC, Intel Xeon).", "r²SCAN relaxation of the glass in the DFT code, 6 runs (117 atoms): 238 to 533 s each on 16 vCPUs (Intel Xeon).", "levels of the glass in the DFT code, once with HSE06 and twice with dielectric-dependent PBE0, 6 runs (117 atoms): 568 to 757 s each on 16 vCPUs (Intel Xeon).", "melt and quench of the insulator on the channel with PET-MAD, 10 runs (291 atoms): 993 to 1,577 s each on 16 vCPUs (AMD EPYC).", "r²SCAN relaxation of the stack in the DFT code, 10 runs (387 atoms): 249 to 673 s each on 16 vCPUs (Intel Xeon)."]}